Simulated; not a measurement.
{"formula": "Ba3Pb2(BO3)3Br", "space_group": "C222_1", "property": "Bader charges", "method": {"name": "r²SCAN, with Bader's analysis of the density", "program": "our DFT code", "known_error": "In our tests on over 100 crystals, our DFT code's and VASP's mean charges of an element differed by 0.01 e in the median, and by about 0.3 e at most, in perchlorates, where our DFT code's match a calculation with all the electrons."}, "notes": ["Sites are numbered by element in the order of the structure's list, and are given only where an element's atoms differ by 0.05 e or more.", "A Bader charge is not an oxidation state: in a salt it's usually smaller, and in an alloy it also counts how the atoms share the space.", "Our own script averages the atoms' charges, and gives any maximum of the density on a bond between two like atoms of a non-metal or metalloid to those atoms.", "The values leave out spin–orbit coupling.", "The remaining notes are on the crystal's structure and ground state.", "The gap in r²SCAN is typically 20 to 30% too narrow, by our tests.", "With spin–orbit coupling a gap in r²SCAN is usually too narrow, so it needn't be nearer the real one than the gap without."], "structure": {"cell": {"a": 10.576, "b": 14.161, "c": 8.139}, "sites": [["Ba", "4a", 0.2399, 0, 0], ["Ba", "4b", 0, 0.3481, 0.25], ["Ba", "4b", 0, 0.6485, 0.25], ["Pb", "8c", 0.1521, 0.1185, 0.4157], ["B", "4a", 0.619, 0, 0], ["B", "8c", 0.2121, 0.2179, 0.0422], ["O", "4a", 0.489, 0, 0], ["O", "8c", 0.139, 0.1622, 0.1439], ["O", "8c", 0.1636, 0.3033, 0.9892], ["O", "8c", 0.169, 0.3103, 0.4937], ["O", "8c", 0.1823, 0.4937, 0.8503], ["Br", "4b", 0, 0.9126, 0.25]], "relaxed_in": "r²SCAN", "starting_structure": "a calculated one from the Materials Project"}, "values": {"mean_charges_e": {"Ba": 1.63, "Pb": 1.35, "B": 2.39, "O": -1.56, "Br": -0.75}, "charges_of_unlike_sites_e": {"O1": -1.59, "O2": -1.54, "O3": -1.53, "O4": -1.59, "O5": -1.55}, "mean_basin_volumes_Å3": {"Ba": 24.4, "Pb": 22.7, "B": 1.7, "O": 16.0, "Br": 37.2}}, "ground_state": {"method": "r²SCAN", "program": "our DFT code", "energy_above_hull_meV_per_atom": 0, "magnetic_order": "none"}, "run_times": {"this_property": ["Our DFT code, r²SCAN single point with Bader charges (36 atoms, 72 k-points): 33 s on 16 vCPUs (AMD EPYC)."]}}